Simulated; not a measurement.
{"material": "amorphous SiO₂/largely crystalline HfO₂ with an oxide layer of La", "family": "dipole layers between amorphous silica and largely crystalline hafnia", "design": {"dopant": "La", "codopant": null, "share": 50}, "added_cations_1e14_per_cm2": {"La": 7.26}, "method": "Learned potentials made this structure. NEP89 quenched the two films, and PET-MAD relaxed them, and then, with every mass set to 25 u, melted the middle of the stack at 5000 K, held it at 3200 K for 4.5 ps, cooled it to 1400 K in 9 ps and then to 100 K, and relaxed it. r²SCAN at 500 eV (PAW, Γ point, dipole correction) then relaxed it for up to 12 steps, towards 0.12 eV/Å. Atoms tagged 0 stayed where the potentials put them, and those tagged 2 moved as one body. The undoped stacks' and crystalline oxides' values were calculated beforehand in the DFT code, with the same PAW files. A threshold shift is the vacuum step of a blank, which is the same stack with a layer of HfO₂, less this stack's.", "check_against_measurements": "This method missed its check: for six elements, differences between mean shifts were 0.32 V off, where 0.25 was allowed and predicting no change gives 0.44. That supports a large change's direction, and not its size. The other quantities are unchecked.", "limits": "There is no silicon channel, gate metal or fixed charge, and the layer was put at the interface by hand. The potentials have no explicit long-range electrostatics. PET-MAD's energies favour large dipoles more than r²SCAN's do, so it probably exaggerates differences between layers. The slab's free faces can set its gap. The melt's height is fixed by an assumed volume for each oxide, which the added thickness mostly repeats.", "note": "This is one small glass. Its step scatters from glass to glass by 0.6 to 1.2 V, depending on the layer, so only the mean of many is a prediction. A state's shares are as the DFT code divides it among the atoms, and another division would give other shares.", "zero_of_the_shifts": "The blank only adds HfO₂ to HfO₂, which should shift nothing, yet its vacuum step lies 0.26 ± 0.05 V from that of the stack with no layer, for an unknown cause. So the zero of these shifts is unsure by about that much, and those from the blank were mostly more negative than the measured ones.", "threshold_shift_of_all_cells_V": {"mean": -0.573, "standard_error": 0.06, "cells": 127, "mean_from_the_stack_with_no_layer": -0.309}, "r2SCAN": {"vacuum_step_hafnia_less_silica_eV": -1.024, "slab_gap_eV": 4.056, "highest_filled_state_shares": {"O": 0.95, "Si": 0.03, "Hf": 0.0, "La": 0.02}, "lowest_empty_state_shares": {"O": 0.39, "Si": 0.0, "Hf": 0.6, "La": 0.0}, "threshold_shift_V": -0.595, "largest_force_left_eV_per_angstrom": 0.073, "dopants": {"La": {"effective_coordination_number": 4.9, "oxygen_bond_angstrom": 2.406, "share_of_its_oxygens_on_Si": 0.69, "share_of_its_oxygens_on_Hf": 0.27}}, "Si_O_Si_bridges": 40, "oxygens_on_one_Si": 16, "O_O_bonds": 0}, "structure_from_the_learned_potentials": {"cell_angstrom": [10.5, 10.5, 30.0], "elements": "O O O O O O Si Si O Si Si O Si Si O O O Si O O O O O Si O Si O O O O O O Si O O Si Si Si O Si O O O O Si O O O Si O O Si Si Si O Si O O O Si O Si O O O Si O O O Si O O O Hf O Hf O O Hf O O O O O Hf Hf O O O O O O Hf O Hf O O O O Hf O O O O O O Hf Hf Hf Hf O O Hf O O O Hf Hf O O O Hf O O O Hf Hf Hf O Hf O O O Hf Hf O O Hf O O O O O Hf O O O O O La O La La O O La La La O La O La O O", "tags": "01001011010111000000111110000110010111011001010100001110001000111111111121122112221212221211211211112221111212112222212221212222212112111211211111111111111111111111", "positions_angstrom": [[6.141, 8.973, 7.597], [0.02, 4.906, 12.087], [9.391, 1.949, 9.357], [10.166, 5.298, 6.551], [0.911, 7.868, 10.244], [6.963, 2.756, 8.709], [8.331, 3.212, 9.495], [1.193, 8.224, 14.612], [1.742, 6.793, 5.779], [4.302, 8.58, 10.685], [8.683, 5.002, 7.157], [8.713, 0.214, 11.396], [7.763, 3.092, 12.607], [5.997, 0.938, 13.732], [5.403, 3.307, 6.752], [3.148, 7.397, 7.956], [1.824, 9.548, 8.28], [3.17, 6.574, 6.551], [3.683, 3.306, 8.729], [4.172, 9.455, 9.346], [5.706, 8.802, 11.433], [7.989, 3.481, 11.042], [8.02, 8.15, 12.3], [3.596, 3.311, 10.377], [4.299, 7.034, 10.234], [0.199, 6.823, 6.301], [8.494, 9.266, 6.873], [4.538, 7.1, 5.823], [6.724, 8.22, 5.302], [4.075, 1.977, 11.13], [2.195, 4.609, 13.586], [7.877, 6.436, 6.936], [0.592, 8.653, 8.867], [2.144, 3.701, 10.978], [10.077, 9.801, 9.35], [9.025, 0.401, 9.814], [1.762, 7.685, 11.611], [8.335, 9.753, 12.649], [7.638, 0.006, 9.111], [6.48, 7.552, 12.144], [0.896, 7.85, 12.975], [3.407, 5.007, 6.803], [8.854, 4.558, 8.73], [2.316, 6.181, 11.593], [5.357, 8.448, 6.24], [8.955, 2.366, 13.368], [4.016, 9.436, 6.582], [6.394, 2.189, 12.731], [8.147, 7.855, 6.091], [7.968, 3.675, 6.472], [6.979, 1.038, 6.764], [7.304, 10.127, 7.585], [3.54, 1.389, 12.595], [5.278, 5.787, 10.187], [4.63, 0.272, 13.133], [4.506, 4.257, 7.718], [0.11, 7.644, 7.703], [5.345, 5.358, 8.632], [7.074, 10.224, 13.556], [3.329, 9.028, 8.03], [9.567, 7.525, 5.323], [6.842, 2.643, 7.1], [7.4, 4.416, 13.523], [9.534, 9.794, 13.674], [3.008, 8.723, 11.636], [0.214, 1.375, 16.972], [4.652, 4.483, 10.956], [2.453, 7.355, 15.14], [6.573, 6.284, 11.056], [1.611, 4.8, 12.082], [9.459, 1.21, 15.898], [2.088, 0.824, 12.326], [10.413, 3.607, 24.696], [3.431, 9.382, 18.95], [4.344, 5.534, 15.554], [10.411, 10.298, 23.171], [5.162, 9.179, 22.884], [6.871, 5.306, 21.022], [5.103, 6.761, 20.505], [5.161, 6.457, 22.685], [5.162, 3.928, 22.875], [6.91, 3.608, 24.694], [10.459, 5.259, 21.045], [8.661, 9.183, 22.878], [5.322, 1.201, 20.582], [6.911, 5.046, 23.165], [10.414, 6.414, 24.636], [10.409, 1.164, 24.648], [7.147, 2.416, 20.338], [1.661, 9.178, 22.879], [0.143, 10.374, 17.629], [8.446, 10.385, 19.022], [1.661, 7.705, 24.268], [8.804, 7.838, 18.703], [3.391, 4.257, 19.091], [8.662, 3.933, 22.882], [9.976, 4.683, 15.288], [6.931, 7.756, 20.441], [2.36, 0.669, 18.81], [6.834, 9.011, 18.781], [5.169, 1.207, 22.687], [8.662, 6.46, 22.682], [3.408, 8.854, 24.698], [6.904, 10.484, 21.125], [5.134, 5.394, 18.982], [1.962, 3.162, 20.026], [6.68, 4.051, 19.246], [1.662, 2.459, 24.273], [8.634, 6.532, 20.483], [5.161, 7.707, 24.271], [10.167, 2.401, 20.542], [6.906, 8.779, 16.805], [10.414, 5.044, 23.165], [3.412, 6.411, 24.64], [1.666, 6.455, 22.682], [10.41, 8.855, 24.695], [3.411, 10.292, 23.17], [10.253, 9.122, 19.246], [6.911, 6.414, 24.639], [6.912, 8.856, 24.697], [8.663, 1.212, 22.687], [1.627, 1.301, 20.534], [1.663, 3.926, 22.878], [10.342, 7.723, 20.768], [3.413, 3.605, 24.695], [3.412, 5.044, 23.165], [8.661, 7.71, 24.267], [5.163, 2.46, 24.269], [3.414, 1.163, 24.64], [8.609, 1.112, 20.597], [1.658, 1.206, 22.69], [5.02, 7.958, 18.686], [1.608, 8.329, 18.979], [6.912, 10.298, 23.172], [0.068, 4.017, 19.424], [10.496, 10.431, 20.879], [3.126, 3.632, 17.255], [8.662, 2.46, 24.274], [3.454, 0.277, 21.027], [8.678, 4.906, 19.162], [6.916, 1.165, 24.647], [1.476, 1.763, 16.038], [3.378, 5.403, 20.963], [1.698, 6.808, 20.533], [5.964, 1.452, 15.252], [6.802, 3.492, 17.424], [5.843, 7.044, 13.52], [1.278, 9.772, 14.916], [10.319, 2.701, 17.843], [3.755, 1.419, 16.463], [3.689, 9.578, 16.967], [8.231, 3.206, 15.767], [8.996, 9.378, 15.953], [3.427, 7.95, 20.666], [4.779, 2.883, 19.64], [1.824, 5.085, 15.832], [9.344, 6.021, 13.575], [4.815, 4.571, 13.689], [1.568, 5.473, 18.881], [4.755, 7.772, 15.875], [5.338, 0.019, 18.984], [0.518, 1.22, 13.804], [3.635, 2.447, 13.844], [10.332, 7.539, 15.268]]}, "structure_after_r2SCAN": {"cell_angstrom": [10.5, 10.5, 30.0], "elements": "O O O O O O Si Si O Si Si O Si Si O O O Si O O O O O Si O Si O O O O O O Si O O Si Si Si O Si O O O O Si O O O Si O O Si Si Si O Si O O O Si O Si O O O Si O O O Si O O O Hf O Hf O O Hf O O O O O Hf Hf O O O O O O Hf O Hf O O O O Hf O O O O O O Hf Hf Hf Hf O O Hf O O O Hf Hf O O O Hf O O O Hf Hf Hf O Hf O O O Hf Hf O O Hf O O O O O Hf O O O O O La O La La O O La La La O La O La O O", "tags": "01001011010111000000111110000110010111011001010100001110001000111111111121122112221212221211211211112221111212112222212221212222212112111211211111111111111111111111", "positions_angstrom": [[6.141, 8.973, 7.597], [0.07, 4.905, 12.034], [9.391, 1.949, 9.357], [10.166, 5.298, 6.551], [0.938, 7.87, 10.235], [6.963, 2.756, 8.709], [8.337, 3.211, 9.488], [1.298, 8.199, 14.574], [1.742, 6.793, 5.779], [4.343, 8.576, 10.676], [8.683, 5.002, 7.157], [8.737, 0.224, 11.384], [7.856, 3.087, 12.586], [6.086, 0.905, 13.681], [5.403, 3.307, 6.752], [3.148, 7.397, 7.956], [1.824, 9.548, 8.28], [3.17, 6.574, 6.551], [3.683, 3.306, 8.729], [4.172, 9.455, 9.346], [5.763, 8.79, 11.398], [8.006, 3.506, 11.026], [8.087, 8.137, 12.222], [3.634, 3.289, 10.368], [4.345, 7.04, 10.205], [0.199, 6.823, 6.301], [8.494, 9.266, 6.873], [4.538, 7.1, 5.823], [6.724, 8.22, 5.302], [4.189, 1.961, 11.071], [2.268, 4.573, 13.524], [7.877, 6.436, 6.936], [0.592, 8.653, 8.867], [2.174, 3.632, 10.966], [10.077, 9.801, 9.35], [9.029, 0.404, 9.804], [1.818, 7.639, 11.576], [8.413, 9.724, 12.617], [7.638, 0.006, 9.111], [6.545, 7.542, 12.094], [0.97, 7.775, 12.953], [3.407, 5.007, 6.803], [8.854, 4.558, 8.73], [2.36, 6.135, 11.497], [5.357, 8.448, 6.24], [9.077, 2.363, 13.294], [4.016, 9.436, 6.582], [6.502, 2.161, 12.702], [8.147, 7.855, 6.091], [7.968, 3.675, 6.472], [6.979, 1.038, 6.764], [7.304, 10.127, 7.585], [3.631, 1.329, 12.504], [5.301, 5.781, 10.182], [4.741, 0.234, 13.041], [4.506, 4.257, 7.718], [0.11, 7.644, 7.703], [5.345, 5.358, 8.632], [7.174, 10.194, 13.551], [3.329, 9.028, 8.03], [9.567, 7.525, 5.323], [6.842, 2.643, 7.1], [7.5, 4.394, 13.523], [9.64, 9.725, 13.603], [3.065, 8.672, 11.649], [0.33, 1.392, 16.839], [4.665, 4.485, 10.949], [2.537, 7.307, 15.102], [6.616, 6.268, 11.02], [1.658, 4.771, 12.037], [9.56, 1.177, 15.803], [2.196, 0.752, 12.182], [10.591, 3.618, 24.545], [3.594, 9.367, 18.832], [4.425, 5.476, 15.472], [10.589, 10.308, 23.02], [5.34, 9.19, 22.733], [7.038, 5.301, 20.881], [5.256, 6.753, 20.372], [5.339, 6.468, 22.533], [5.34, 3.938, 22.723], [7.088, 3.619, 24.543], [10.642, 5.264, 20.899], [8.839, 9.193, 22.727], [5.498, 1.198, 20.425], [7.09, 5.057, 23.014], [10.592, 6.424, 24.485], [10.587, 1.175, 24.497], [7.332, 2.378, 20.112], [1.839, 9.188, 22.728], [0.332, 10.424, 17.553], [8.603, 10.369, 18.854], [1.839, 7.716, 24.117], [8.967, 7.83, 18.58], [3.56, 4.232, 18.959], [8.84, 3.943, 22.731], [10.087, 4.727, 15.206], [7.094, 7.747, 20.325], [2.574, 0.69, 18.67], [6.985, 9.0, 18.678], [5.347, 1.217, 22.536], [8.84, 6.47, 22.531], [3.587, 8.864, 24.547], [7.079, 10.478, 20.973], [5.279, 5.399, 18.845], [2.125, 3.161, 19.918], [6.834, 4.061, 19.118], [1.84, 2.469, 24.122], [8.803, 6.534, 20.334], [5.339, 7.717, 24.12], [10.331, 2.384, 20.371], [7.032, 8.716, 16.711], [10.592, 5.055, 23.014], [3.59, 6.422, 24.489], [1.844, 6.465, 22.531], [10.588, 8.865, 24.544], [3.59, 10.302, 23.019], [10.424, 9.108, 19.115], [7.089, 6.425, 24.488], [7.09, 8.866, 24.546], [8.841, 1.223, 22.536], [1.799, 1.296, 20.382], [1.842, 3.936, 22.727], [10.508, 7.726, 20.64], [3.591, 3.616, 24.544], [3.591, 5.054, 23.014], [8.839, 7.72, 24.116], [5.341, 2.471, 24.118], [3.592, 1.174, 24.488], [8.781, 1.093, 20.435], [1.836, 1.216, 22.539], [5.173, 7.956, 18.601], [1.772, 8.318, 18.849], [7.09, 10.308, 23.021], [0.232, 4.015, 19.287], [10.668, 10.423, 20.73], [3.261, 3.552, 17.161], [8.84, 2.47, 24.122], [3.629, 0.272, 20.885], [8.849, 4.908, 19.036], [7.094, 1.176, 24.496], [1.552, 1.808, 15.866], [3.539, 5.399, 20.826], [1.86, 6.794, 20.387], [6.012, 1.413, 15.196], [6.933, 3.6, 17.278], [5.955, 7.036, 13.49], [1.434, 9.755, 14.827], [10.438, 2.741, 17.68], [3.817, 1.347, 16.329], [3.821, 9.517, 16.858], [8.417, 3.224, 15.697], [9.096, 9.37, 15.908], [3.577, 7.944, 20.554], [4.96, 2.9, 19.542], [1.904, 5.028, 15.788], [9.428, 6.067, 13.517], [4.903, 4.485, 13.639], [1.738, 5.455, 18.72], [4.875, 7.704, 15.775], [5.5, 0.016, 18.839], [0.629, 1.159, 13.668], [3.686, 2.376, 13.76], [10.426, 7.557, 15.244]]}, "run_times": ["melt and quench of 2 cells with the learned potential PET-MAD, 64 runs (164 atoms): 2,375 to 5,383 s each on 4 vCPUs (AMD EPYC, Intel Xeon).", "r²SCAN relaxation, 128 runs (164 atoms): 133 to 978 s each on 16 vCPUs (AMD EPYC, Intel Xeon).", "HSE06 single point, 4 runs (164 atoms): 462 to 799 s each on 16 vCPUs (AMD EPYC, Intel Xeon)."]}